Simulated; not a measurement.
{"series": "Knocking atoms off AlN(0001), with NH₂ on three in four of the top Al atoms and NH₃ on the rest, then modified (NH₂ replaced by Cl: 1 in the cell, or 1.0 per nm²), along the normal", "what_changes": "the kicked atoms", "about": "These values are gathered from the members' own records, and the series may have further members that aren't given here. A pair of members is compared in the methods that have both. The methods disagree on it if two put it in opposite orders, each by more than any stated margin, and it's otherwise too close to tell if one is within that margin. Signs are counted likewise. A percentage is null where the mean size is within the margin. Agreement between methods doesn't show that they're right.", "quantities": [{"quantity": "the least kick that takes it off, in eV", "methods_and_checks": ["Molecular dynamics in r²SCAN in VASP, on few k-points, with each threshold found to within 3%. Where surfaces are compared, each has one site, chosen for its few bonds to the host, and beside a foreign atom if any is. It needn't be the easiest site. A group's atoms all get the same velocity, and the threshold for a recoil of just one of them could be quite different. A sample was searched again in other functionals. Three thresholds in r²SCAN were checked against electron-beam damage. A threshold's largest part is the energy to free an atom, which was checked by 24 elements' cohesive energies, without zero-point or spin–orbit terms. In r²SCAN those are a mean of 0.36 eV (6%) off, and the differences between elements 0.51 eV (25%), of which 94% have the right sign. The three thresholds meet the marks that were set beforehand, and those differences miss theirs, of 20%. Neither check has a surface of this sort, so it's unchecked."], "members": [{"member": "AlCl from atom 97, with 3 bonds to N", "note": "Al leaves. A weaker kick tears the group apart, so this doesn't show how strongly its leading atom is held. Its own record lists doubts.", "r²SCAN": 22.4}, {"member": "Cl from atom 141, with 1 bond to Al", "note": "Its own record lists doubts.", "r²SCAN": 6.73}]}, {"quantity": "the frozen removal energy, in eV", "methods_and_checks": ["In VASP, on few k-points. The energy to take the kicked atoms far away with every atom frozen, theirs and the slab's, as single points on the r²SCAN structure. The slab and the free atoms are each neutral, and each the lowest that a few starting spins led to. The other methods start from r²SCAN's electronic states, and only rVV10 has long-range dispersion. Nothing relaxes, so it's more than a desorption energy. It can't be measured."], "members": [{"member": "AlCl from atom 97, with 3 bonds to N", "note": "Its own record lists doubts.", "r²SCAN": 9.75, "r²SCAN+rVV10": 10.13, "PBEsol": 9.69, "RPBE": 7.95, "HSE06": 9.59}, {"member": "Cl from atom 141, with 1 bond to Al", "note": "Its own record lists doubts.", "r²SCAN": 5.34, "r²SCAN+rVV10": 5.5, "PBEsol": 5.5, "RPBE": 4.67, "HSE06": 5.21}], "agreement": {"margin": 0.1, "all methods": {"on_each_member's_sign": {"agree": 2, "disagree": 0}, "on_each_pair's_order": {"agree": 1, "disagree": 0}}, "r²SCAN+rVV10 against r²SCAN": {"on_each_member's_sign": {"agree": 2, "disagree": 0}, "on_each_pair's_order": {"agree": 1, "disagree": 0}, "mean_difference": 0.27, "mean_absolute_difference_as_percent_of_the_mean_size": 3.6, "mean_absolute_difference_in_changes_between_members_as_percent_of_their_mean_size": 5.0}, "PBEsol against r²SCAN": {"on_each_member's_sign": {"agree": 2, "disagree": 0}, "on_each_pair's_order": {"agree": 1, "disagree": 0}, "mean_difference": 0.05, "mean_absolute_difference_as_percent_of_the_mean_size": 1.5, "mean_absolute_difference_in_changes_between_members_as_percent_of_their_mean_size": 5.0}, "RPBE against r²SCAN": {"on_each_member's_sign": {"agree": 2, "disagree": 0}, "on_each_pair's_order": {"agree": 1, "disagree": 0}, "mean_difference": -1.23, "mean_absolute_difference_as_percent_of_the_mean_size": 16.4, "mean_absolute_difference_in_changes_between_members_as_percent_of_their_mean_size": 25.6}, "HSE06 against r²SCAN": {"on_each_member's_sign": {"agree": 2, "disagree": 0}, "on_each_pair's_order": {"agree": 1, "disagree": 0}, "mean_difference": -0.145, "mean_absolute_difference_as_percent_of_the_mean_size": 1.9, "mean_absolute_difference_in_changes_between_members_as_percent_of_their_mean_size": 0.7}}}]}